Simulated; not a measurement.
{"formula": "Rb3SrCd2F9", "space_group": "P-3m1", "property": "Bader charges", "method": {"name": "r²SCAN, with Bader's analysis of the density", "program": "our DFT code", "known_error": "In our tests on over 100 crystals, our DFT code's and VASP's mean charges of an element differed by 0.01 e in the median, and by about 0.3 e at most, in perchlorates, where our DFT code's match a calculation with all the electrons."}, "notes": ["A Bader charge is not an oxidation state: in a salt it's usually smaller, and in an alloy it also counts how the atoms share the space.", "Our own script averages the atoms' charges, and gives any maximum of the density on a bond between two like atoms of a non-metal or metalloid to those atoms.", "The remaining notes are on the crystal's structure and ground state.", "The gap of a halide in r²SCAN is typically 25 to 35% too narrow, by our tests."], "values": {"mean_charges_e": {"Rb": 0.91, "Sr": 1.69, "Cd": 1.49, "F": -0.82}, "mean_basin_volumes_Å3": {"Rb": 27.1, "Sr": 16.2, "Cd": 13.8, "F": 16.8}}, "structure": {"cell": {"a": 6.355, "c": 7.909}, "sites": [["Rb", "1a", 0, 0, 0], ["Rb", "2d", "1/3", "2/3", 0.3098], ["Sr", "1b", 0, 0, 0.5], ["Cd", "2d", "1/3", "2/3", 0.8397], ["F", "3e", 0.5, 0, 0], ["F", "6i", 0.1698, 0.8302, 0.6806]], "relaxed_in": "r²SCAN", "starting_structure": "a calculated one from the Alexandria database"}, "ground_state": {"method": "r²SCAN", "program": "our DFT code", "energy_above_hull_meV_per_atom": 30, "magnetic_order": "none"}, "run_times": {"this_property": ["Our DFT code, r²SCAN single point with Bader charges (15 atoms, 144 k-points): 31 s on 4 vCPUs (Intel Xeon)."]}}